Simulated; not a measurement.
{"formula": "La2RhPd3Sb4", "space_group": "P-4m2", "property": "electric field gradients and quadrupole couplings", "method": {"name": "r²SCAN", "program": "our DFT code", "known_error": "In our tests on 74 crystals, 83 quadrupole couplings of various elements lay typically 10% from the measured ones, and within 25% four times in five, though small ones can be far off."}, "notes": ["The gradients are for atoms at rest. Vzz is the tensor's principal value of largest size. A coupling is the size of eQVzz/h, for the isotope's tabulated quadrupole moment Q (Stone, IAEA, INDC(NDS)-0833, 2021). A site's number counts its element's sites in the structure's order.", "Spin–orbit coupling is left out, which can move the gradients at and beside Sb. In our tests it moved some heavy elements' by next to nothing, and Bi's in Bi₂Se₃ by over half."], "caution": "Some of these results are doubtful; see the notes after them.", "structure": {"cell": {"a": 4.646, "c": 10.529}, "sites": [["La", "2g", 0, 0.5, 0.2397], ["Rh", "1a", 0, 0, 0], ["Pd", "1b", 0.5, 0.5, 0], ["Pd", "2g", 0, 0.5, 0.6277], ["Sb", "1c", 0.5, 0.5, 0.5], ["Sb", "1d", 0, 0, 0.5], ["Sb", "2g", 0, 0.5, 0.8754]], "relaxed_in": "r²SCAN", "starting_structure": "a calculated one from the Alexandria database"}, "values": {"sites": {"La": {"Vzz_1e21_V_per_m2": -1.23, "asymmetry": 0.5, "isotope": "139La", "quadrupole_coupling_size_MHz": 6.12, "highest_NQR_line_MHz": 1.28}, "Rh": {"Vzz_1e21_V_per_m2": -2.08, "asymmetry": 0.0}, "Pd1": {"Vzz_1e21_V_per_m2": -0.05, "asymmetry": 0.0, "isotope": "105Pd", "quadrupole_coupling_size_MHz": 0.826, "highest_NQR_line_MHz": 0.248}, "Pd2": {"Vzz_1e21_V_per_m2": -1.1, "asymmetry": 0.58, "isotope": "105Pd", "quadrupole_coupling_size_MHz": 17.6, "highest_NQR_line_MHz": 4.98}, "Sb1": {"Vzz_1e21_V_per_m2": -18.2, "asymmetry": 0.0, "Vzz_axis": "along c", "isotope": "121Sb", "quadrupole_coupling_size_MHz": 240, "highest_NQR_line_MHz": 71.9}, "Sb2": {"Vzz_1e21_V_per_m2": -19.3, "asymmetry": 0.0, "Vzz_axis": "along c", "isotope": "121Sb", "quadrupole_coupling_size_MHz": 254, "highest_NQR_line_MHz": 76.2}, "Sb3": {"Vzz_1e21_V_per_m2": -3.71, "asymmetry": 0.03, "Vzz_axis": "at right angles to c", "isotope": "121Sb", "quadrupole_coupling_size_MHz": 48.7, "highest_NQR_line_MHz": 14.6}}}, "ground_state": {"method": "r²SCAN", "program": "our DFT code", "energy_above_hull_meV_per_atom": 46, "magnetic_order": "none"}, "notes_on_the_results": {"notes": ["By Löwdin's projections, Sb1's p orbital along the axis of Vzz holds 1.29 electrons, and the two across it 1.07 each on average; Sb2's p orbital along the axis of Vzz holds 1.29 electrons, and the two across it 1.07 each on average; Sb3's p orbital along the axis of Vzz holds 1.19 electrons, and the two across it 1.18 each on average. These counts move charge from anions to cations, so they compare only between sites with like neighbours, and to about 0.03 electron. In our tests such counts followed large changes of a gradient, but not always those of about 10%.", "The gradient at Pd1 and Pd2 is what is left of large parts that cancel. In our repeats of gradients over 0.3 × 10²¹ V/m² that passed our other checks, our DFT code's and VASP's sizes differed by over a quarter at 3 of 36 sites of Pd and 12 of 55 of Pt.", "At La, Rh, Pd1 and Pd2, a coarser mesh of k-points may change the gradient by up to a quarter, or by 0.04 × 10²¹ V/m² where it is small."]}, "run_times": {"this_property": ["Our DFT code, r²SCAN single point with electric field gradients (10 atoms, 1,690 k-points): 30 s on 16 vCPUs (AMD EPYC).", "Our DFT code, r²SCAN single point with electric field gradients (10 atoms, 784 k-points): 66 s on 4 vCPUs (AMD EPYC).", "Our DFT code, r²SCAN single point (10 atoms, 384 k-points): 45 s on 4 vCPUs (AMD EPYC).", "Together these used 15 vCPU-minutes."]}}